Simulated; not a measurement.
{"formula": "TlMgUBr6", "space_group": "P-31c", "property": "band gap", "method": {"name": "HSE06, without phonons or spin–orbit coupling", "program": "dft", "known_error": "We have no test on such magnets, and in our tests on four magnetic dioxides of actinides HSE06 missed the measured gap by 0.3 eV on average."}, "notes": ["The least direct gap is taken within one spin.", "Spin–orbit coupling, which is left out, may narrow this gap.", "In our tests on 202 insulators with thallium, it took 0.15 eV off the gap in the median, and up to 1.0.", "HSE06's band edges were sought on its k-mesh, at points where the ground state's bands lie at or near their edges, and where its own levels pointed to a narrower gap. So a place that symmetry doesn't fix is usually taken from those bands, and is only rough.", "Coordinates of k are in the reciprocal axes of the conventional cell.", "The remaining notes are on the crystal's structure and ground state.", "The ground state's moments on uranium are the spins alone, without the orbital moments that spin–orbit coupling brings. The real moments on uranium, and their order, may be quite different, or they may vanish.", "r²SCAN+U can choose the wrong magnetic order, or give one to a crystal that really has none."], "caution": "The crystal's structure or ground state is in some doubt; see the notes after the results.", "structure": {"cell": {"a": 7.302, "c": 14.208}, "sites": [["Tl", "2b", 0, 0, 0], ["Mg", "2c", "1/3", "2/3", 0.25], ["U", "2d", "2/3", "1/3", 0.25], ["Br", "12i", 0.0241, 0.3803, 0.1379]], "relaxed_in": "r²SCAN+U (U = 1 eV on uranium)", "starting_structure": "a calculated one from the Alexandria database"}, "values": {"band_gap_eV": 2.91, "gap_type": "indirect, but nearly direct", "valence_top_at": "near k = (0.67, −0.33, 0.33)", "conduction_bottom_at": "Γ", "least_direct_gap_eV": 2.93, "least_direct_gap_at": "Γ", "band_gap_with_spin_orbit_eV": null, "sizes_of_the_largest_moments_within_atomic_spheres_μB": {"U": 2.79}}, "ground_state": {"method": "r²SCAN+U", "program": "dft", "energy_above_hull_meV_per_atom": 43, "band_gap_eV": 2.37, "band_gap_with_spin_orbit_eV": 1.96, "magnetic_order": "ferromagnetic", "kind_of_order_is_decided_in_this_method": false}, "notes_on_the_results": {"notes": ["Both edges belong to the majority spin.", "HSE06 with spin–orbit coupling isn't set up here for magnets. The change that the coupling makes in r²SCAN+U would leave a gap of 2.49 eV, but what it does to this partly filled shell there needn't hold in HSE06.", "The remaining notes are on the crystal's structure and ground state.", "The magnetic order is undecided, since the lowest states are too close to rank with confidence. The spins lie 7.3 Å or more apart and hardly couple, so they would be paramagnetic at all but the lowest temperatures.", "The gap depends on the order: in r²SCAN+U and on the same k-points, another state, with opposed spins and no net moment, has a gap that is 0.09 eV wider."]}, "run_times": {"this_property": ["HSE06 single point with band energies (18 atoms, 12 k-points, bands at 3 k-points, spin-polarised): 5.1 min on 16 vCPUs (Intel Xeon).", "HSE06 single point with band energies (18 atoms, 12 k-points, bands at 3 k-points, spin-polarised): 3.9 min on 32 vCPUs (Intel Xeon).", "PBEsol+U single point, 7 runs (18 atoms, 4 k-points, spin-polarised): 12 s to 5.2 min each on 4 vCPUs (Intel Xeon), summing to 17 min.", "PBEsol+U search for the lowest filling of the orbitals (18 atoms, 4 k-points, spin-polarised, light settings): 6.1 min on 4 vCPUs (Intel Xeon).", "Together these used 5.0 vCPU-hours."]}}